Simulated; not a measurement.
{"formula": "SrAl2Ge2", "space_group": "P-3m1", "property": "plasma frequency and Fermi velocity", "method": {"name": "r²SCAN", "program": "The DFT code and BoltzTraP2 26.3.1", "known_error": "In our tests on 28 metals, its plasma frequencies missed the measured ones by 13% in the median and were mostly too high, most of all in the magnets Fe and FeSn, at 1.7 and 2.6 times the measured."}, "notes": ["BoltzTraP2 interpolated the bands from 1600 irreducible k-points. The sums over the Fermi surface are at 300 K, without spin–orbit coupling. The plasma frequency is Drude's, unscreened. All electrons are taken to have one mean free path λ, which isn't calculated. Correlations that make electrons heavier are left out."], "caution": "Some of these results are doubtful; see the notes after them.", "structure": {"cell": {"a": 4.226, "c": 7.47}, "sites": [["Sr", "1a", 0, 0, 0], ["Al", "2d", "1/3", "2/3", 0.3763], ["Ge", "2d", "1/3", "2/3", 0.7266]], "relaxed_in": "r²SCAN", "starting_structure": "a calculated one from the Materials Project"}, "values": {"plasma_frequency_eV": 0.81, "rms_fermi_velocity_1e5_m_per_s": 3.37, "resistivity_times_mean_free_path_1e-16_ohm_m2": 270, "lowest_plasma_frequency_eV": 0.48, "highest_plasma_frequency_eV": 0.94, "resistivity_times_mean_free_path_along_best_axis_1e-16_ohm_m2": 211, "resistivity_times_mean_free_path_along_worst_axis_1e-16_ohm_m2": 610}, "ground_state": {"method": "r²SCAN", "program": "dft", "energy_above_hull_meV_per_atom": 0, "magnetic_order": "none"}, "notes_on_the_results": {"notes": ["The plasma frequency is 0.94 eV in the ab plane and 0.48 along c, with a root mean square of 0.81.", "The resistivity times λ is 211 × 10⁻¹⁶ Ω m² in the ab plane and 610 along c, with a harmonic mean of 270.", "In this method it has few carriers, whose number rests on a slight overlap of the bands, so these figures are only rough.", "The remaining notes are on the crystal's structure and ground state.", "Learned potentials relaxed some other structures of this formula and put them higher, and DFT didn't calculate them, so one may still be lower.", "The ground state's bands, in r²SCAN, touch or overlap only slightly, and that functional can close a real gap."]}, "run_times": {"this_property": ["r²SCAN single point with band energies, 5 runs (5 atoms, 450 k-points): from 4 s (bands at 94 k-points) to 22 s (bands at 320 k-points) on 4 vCPUs, summing to 72 s.", "r²SCAN single point with band energies, 2 runs (5 atoms, 450 k-points): 12 s (bands at 604 k-points) and 48 s (bands at 1,600 k-points) on 16 vCPUs.", "BoltzTraP2, band interpolation and Boltzmann transport, 4 runs (5 atoms, 4 bands): from 4 s (94 irreducible k-points) to 12 s (1,600 irreducible k-points) on 4 vCPUs (AMD EPYC), summing to 25 s.", "Together these used 22 vCPU-minutes."]}}